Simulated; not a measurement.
{"formula": "Tm2ReC2", "space_group": "Pnma", "property": "plasma frequency and Fermi velocity", "method": {"name": "r²SCAN", "program": "Our DFT code and BoltzTraP2 26.3.1", "known_error": "In our tests on 28 metals, its plasma frequencies missed the measured ones by 13% in the median and were mostly too high, most of all in the magnets Fe and FeSn, at 1.7 and 2.6 times the measured."}, "notes": ["BoltzTraP2 interpolated the bands from 792 irreducible k-points. The sums over the Fermi surface are at 300 K, without spin–orbit coupling. The plasma frequency is Drude's, unscreened. All electrons are taken to have one mean free path λ, which isn't calculated. Correlations that make electrons heavier are left out.", "The remaining notes are on the crystal's structure and ground state.", "Tm is calculated as trivalent, with its 4f electrons held in the core, so their moment and levels are left out. Its PAW file is pslibrary's, regenerated with an added f projector that was set by agreement with VASP.", "The ground state's values with spin–orbit coupling are our DFT code's without it, plus the changes that VASP finds in r²SCAN, since our DFT code can't add it with our PAW files that hold 4f electrons in the core."], "structure": {"cell": {"a": 6.48, "b": 5.009, "c": 9.709}, "sites": [["Tm", "4c", 0.0354, 0.25, 0.2168], ["Tm", "4c", 0.1772, 0.25, 0.5577], ["Re", "4c", 0.2174, 0.25, 0.8684], ["C", "4c", 0.3251, 0.25, 0.0521], ["C", "4c", 0.4494, 0.25, 0.7409]], "relaxed_in": "r²SCAN", "starting_structure": "a calculated one from the Materials Project"}, "values": {"plasma_frequency_eV": 2.71, "rms_fermi_velocity_1e5_m_per_s": 3.51, "resistivity_times_mean_free_path_1e-16_ohm_m2": 25.9, "lowest_plasma_frequency_eV": 2.35, "highest_plasma_frequency_eV": 2.87, "resistivity_times_mean_free_path_along_best_axis_1e-16_ohm_m2": 22.4, "resistivity_times_mean_free_path_along_worst_axis_1e-16_ohm_m2": 33.5}, "ground_state": {"method": "r²SCAN", "program": "our DFT code", "energy_above_hull_meV_per_atom": 0, "magnetic_order_without_4f_moments": "none"}, "notes_on_the_results": {"notes": ["The plasma frequency is 2.87 eV along b, 2.87 along a and 2.35 along c, with a root mean square of 2.71. On their own k-mesh, these sums have 0.36 states per eV and atom at the Fermi level.", "The resistivity times λ is 22.4 × 10⁻¹⁶ Ω m² along a, 24.1 along b and 33.5 along c, with a harmonic mean of 25.9."]}, "run_times": {"this_property": ["Our DFT code, r²SCAN single point with band energies, 7 runs (20 atoms, 144 k-points): from 15 s (bands at 54 k-points) to 53 s (bands at 792 k-points) on 16 vCPUs (AMD EPYC), summing to 3.6 min.", "BoltzTraP2, band interpolation and Boltzmann transport, 4 runs (20 atoms): from 3 s (8 bands, 54 irreducible k-points) to 4 s (7 bands, 792 irreducible k-points) on 4 vCPUs (AMD EPYC), summing to 13 s.", "Together these used 59 vCPU-minutes."]}}